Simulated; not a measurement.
{"formula": "Zn2B2O5", "space_group": "P-1", "property": "spin–orbit splittings at the band edges", "method": {"name": "r²SCAN with spin–orbit coupling", "program": "dft", "known_error": "In our tests on 11 semiconductors with no atom heavier than tellurium, r²SCAN's split-off energies were typically 5% under the measured ones (in Carrier and Wei, arXiv:cond-mat/0403409), while its gaps are usually too narrow, and its spin splittings have had only one test against measurement (Sakano et al., arXiv:1205.3005)."}, "notes": ["The bands, and so the gap, were made self-consistent with spin–orbit coupling, with no atom moved.", "The crystal has an inversion, which with time reversal keeps every level twofold, so no band's spins are split.", "Coordinates of k are in the reciprocal axes of the conventional cell.", "The remaining notes are on the crystal's structure and ground state.", "The gap in r²SCAN is typically 20 to 30% too narrow, by our tests."], "values": {"r²SCAN_gap_without_the_coupling_eV": 4.4, "r²SCAN_gap_with_the_coupling_eV": 4.4, "valence_top_at": "near k = (0.11, 0.15, −0.25)", "conduction_bottom_at": "Γ", "valence_spin_splitting_meV": 0, "valence_spin_splitting_coefficient_α_eV_Å": 0, "conduction_spin_splitting_meV": 0, "conduction_spin_splitting_coefficient_α_eV_Å": 0}, "structure": {"cell": {"a": 3.157, "b": 6.106, "c": 9.281, "alpha": 103.92, "beta": 90.57, "gamma": 92.78}, "sites": [["Zn", "2i", 0.2348, 0.3642, 0.0989], ["Zn", "2i", 0.2522, 0.7832, 0.6375], ["B", "2i", 0.3218, 0.3181, 0.6441], ["B", "2i", 0.3172, 0.8797, 0.1695], ["O", "2i", 0.1805, 0.0886, 0.1791], ["O", "2i", 0.2483, 0.275, 0.4961], ["O", "2i", 0.2621, 0.6946, 0.0534], ["O", "2i", 0.2757, 0.5235, 0.7395], ["O", "2i", 0.4657, 0.1392, 0.6996]], "relaxed_in": "r²SCAN", "starting_structure": "a guess, made by putting other elements into another crystal's structure, and relaxing or resizing it with learned potentials"}, "ground_state": {"method": "r²SCAN", "program": "dft", "energy_above_hull_meV_per_atom": 53, "magnetic_order": "none"}, "notes_on_the_results": {"notes": ["Without the coupling, neither edge is a threefold level that lies clear of the other bands, so no split-off energy is given."]}, "run_times": {"this_property": ["r²SCAN+SOC single point with band energies (18 atoms, 60 k-points, with a search for the band edges over many further k-points): 20 s on 16 vCPUs (AMD EPYC)."]}}